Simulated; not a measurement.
{"formula": "LaNi5H7", "space_group": "P6_3mc", "property": "magnetic moments under pressure", "method": {"name": "r²SCAN, from cells of slightly less and more volume with the shape and atoms relaxed, at 0 K", "program": "dft", "known_error": "In our tests of r²SCAN on three strongly magnetic metals, the net moment's fall with pressure was within 12% of the measured one in two of them, but three times too small in YFe₂, and in 29 crystals whose d ln m/d ln V was 1 or more, another meta-GGA found no magnetic order in half, and typically differed by a factor of two in the rest."}, "caution": "Some of these results are doubtful; see the notes after them.", "values": {"log_moment_slope_with_log_volume": 1.57, "hydrostatic_bulk_modulus_GPa": 133}, "structure": {"cell": {"a": 5.32, "c": 8.65}, "sites": [["La", "2a", 0, 0, 0], ["Ni", "2b", "1/3", "2/3", 0.011], ["Ni", "2b", "1/3", "2/3", 0.534], ["Ni", "6c", 0.5003, 0.4997, 0.2653], ["H", "2b", "1/3", "2/3", 0.195], ["H", "6c", 0.1512, 0.8488, 0.7461], ["H", "6c", 0.4937, 0.5063, 0.4566]], "relaxed_in": "r²SCAN", "starting_structure": "a calculated one from the Materials Project"}, "ground_state": {"method": "r²SCAN", "program": "dft", "energy_above_hull_meV_per_atom": 80, "magnetic_order": "antiferromagnetic", "kind_of_order_is_decided_in_this_method": false}, "notes_on_the_results": {"notes": ["With 2% less and more volume (steps of 0.02 in ln V), and the shape and atoms relaxed, in the same magnetic order, the pressure changes by +2.77 and −2.54 GPa, which is a bulk modulus of 133 GPa. Each 1% of volume changes a by 0.37% and c by 0.26%.", "The integral of the spin density's size, which is 0.13 μB per atom, changes by −3.04% when squeezed and by +3.24% when stretched, so d ln m/d ln V is 1.57.", "Its elastic constants didn't settle whether the structure is mechanically stable, and these results are for it with its symmetry kept.", "The remaining notes are on the crystal's structure and ground state.", "The magnetic order is undecided, since the lowest states are too close to rank with confidence. DFT often gives a metal weak moments that the real one lacks, so this one's may not be real."]}, "run_times": {"this_property": ["r²SCAN relaxation in a fixed cell, 5 runs (26 atoms, 600 k-points, spin-polarised): from 28 s (1 step) to 2.8 min (4 steps) on 16 vCPUs, summing to 7.3 min."]}}